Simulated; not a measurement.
{"formula": "InAl3As4", "space_group": "P-43m", "property": "a dopant's or impurity's charge states, levels and formation energy", "of": {"defect": "Br on As's site"}, "series": ["Guests on As's site in InAl3As4 (P-43m)", "Br on As's site in different crystals"], "results": {"r²SCAN": {"method": {"name": "r²SCAN supercell at one k-point, searched from several starting structures in PBEsol, corrected for its size, and set against HSE06's band edges, with the energies of the states that are stable or nearly so from a larger supercell of 96 atoms", "program": "VASP 6.6.1 for the supercells and the alignment of the band edges, and our DFT code for the host's permittivities, gap in HSE06 and competing phases, with our own scripts for the search, the relaxations and the size correction", "known_error": "As it's run here, against 16 measured levels of s and p elements on a site (12 in Si or Ge), this method was 0.09 eV off on average, or 7% of the gap (34% at worst), where guessing mid-gap is 31% off. That passed our mark. It gave no value for 2 more. The tests of the method as it's run here weren't blind: the calculation, and our rules for which values count, were refined after results on those cases had been seen, though nothing was fitted to them. Formation energies were checked only for 8 interstitial 3d metals in Si, and were 0.43 eV (16%) from measured ones on average, and mostly too low.", "formation_energies": "They are VASP's, all lowered by 0.03 eV, which is our DFT code's difference from it on single points at a charge of +2, each with its own elements. That is because VASP's PAW files here are lighter."}, "values": {"host_band_gap_in_HSE06_eV": 2.15, "stable_charges": [2, 0], "transition_levels": [{"charges": "+2/0", "above_valence_band_eV": 1.49, "below_conduction_band_eV": 0.66}], "formation_energy_with_fermi_level_at_valence_band_top_eV": {"+2": 0.04, "0": 3.02, "-1": 5.25, "-2": 7.67, "-3": 10.42}, "formation_energy_with_fermi_level_in_mid_gap_eV": 2.19, "growth_for_these_energies": {"favours_the_defect": "most", "chemical_potentials_from_elements_at_0_K_eV": {"Br": -1.62, "As": -0.78}, "in_equilibrium_with": ["the phases into which the crystal would decompose, in its place", "elemental In", "solid InAs from the Materials Project", "solid AlAs from the Materials Project", "solid InAlBr₄ from the Materials Project"]}}, "bader_charges": {"method": "Bader's partition of r²SCAN's density in our DFT code, on VASP's structures and spins, in units of e. They are usually much smaller than formal charges.", "by_the_cell's_charge": {"+2": {"guest": -0.82, "atom_that_it_replaces": -1.78, "nearest_neighbours": [{"element": "In", "count": 1, "mean_charge": 0.87, "in_the_perfect_crystal": 0.83}, {"element": "Al", "count": 3, "mean_charge": 2.08, "in_the_perfect_crystal": 2.09}]}, "0": {"guest": -0.89, "atom_that_it_replaces": -1.78, "nearest_neighbours": [{"element": "In", "count": 1, "mean_charge": 0.51, "in_the_perfect_crystal": 0.83}, {"element": "Al", "count": 2, "mean_charge": 2.11, "in_the_perfect_crystal": 2.09}]}}}, "second_code": {"method": "Our DFT code repeated the stable states in r²SCAN as single points on VASP's structures and spins, with its own PAW files and its own energies of the elements. It then searched each for a lower electronic state, with the spin free and the atoms held. The structures, the band edges, any change in a larger supercell and any hydrogen-like estimate are taken from the first calculation, so those aren't checked.", "levels_above_valence_band": {"(+2/0)": {"VASP_eV": 1.49, "dft_eV": 1.5, "difference_as_percent_of_the_gap": 0.4}}, "formation_energy_from_the_elements_in_mid_gap": {"VASP_eV": 1.38, "dft_eV": 1.35, "difference_as_percent": -2.1}, "search_by_charge": {"+2": "It found no state more than 0.05 eV lower.", "0": "It found no state more than 0.05 eV lower."}}}, "HSE06": {"method": {"name": "HSE06 supercell at one k-point, with the atoms relaxed from where r²SCAN left them after a search in PBEsol, and corrected for its size, with r²SCAN's changes of energy in a larger supercell of 96 atoms", "program": "Our DFT code, after the semilocal runs in VASP 6.6.1, with our own scripts for the search, the relaxations and the size correction", "known_error": "As it's run here, against 18 measured levels of s and p elements on a site (13 in Si or Ge), this method was 0.08 eV off on average, or 9% of the gap (36% at worst), and mostly too high, where guessing mid-gap is 32% off. That passed our mark. The tests of the method as it's run here weren't blind: the calculation, and our rules for which values count, were refined after results on those cases had been seen, though nothing was fitted to them."}, "values": {"host_band_gap_eV": 2.15, "stable_charges": [2, 0], "transition_levels": [{"charges": "+2/0", "above_valence_band_eV": 1.5, "below_conduction_band_eV": 0.66}]}}, "DD-RSH-CAM": {"method": {"name": "DD-RSH-CAM supercell at one k-point, with the atoms relaxed from where r²SCAN left them after a search in PBEsol, and corrected for its size, with r²SCAN's changes of energy in a larger supercell of 96 atoms", "program": "Our DFT code, after the semilocal runs in VASP 6.6.1, with our own scripts for the search, the relaxations and the size correction", "known_error": "As it's run here, against 16 measured levels of s and p elements on a site (13 in Si or Ge), this method was 0.10 eV off on average, or 10% of the gap (42% at worst), and mostly too high, where guessing mid-gap is 31% off. That passed our mark. It gave no value for 2 more. The tests of the method as it's run here weren't blind: the calculation, and our rules for which values count, were refined after results on those cases had been seen, though nothing was fitted to them."}, "values": {"host_band_gap_eV": 2.26, "stable_charges": [2, 0], "transition_levels": [{"charges": "+2/0", "above_valence_band_eV": 1.54, "below_conduction_band_eV": 0.72}]}}}, "formation_energy_from_the_elements_in_mid_gap": {"about": "The guest comes from its element at 0 K, and any atom that it replaces returns to its own, so no compound limits their chemical potentials. The Fermi level is in the middle of HSE06's gap, and each method has its own lowest charge there. The elements have r²SCAN's structures and magnetic orders in each method, but for weak moments and moves worth under 0.05 eV, and any change that r²SCAN found in a larger supercell is added in each. Unless it's noted otherwise, the r²SCAN and rev-vdW-DF2 values are VASP's, shifted by our DFT code's difference from it on single points in r²SCAN. The HSE06 value comes from the same code and supercells as its levels, with no dispersion forces. The rev-vdW-DF2 value comes from single points in VASP on r²SCAN's structures and spins, at each charge within 0.5 eV of the lowest in r²SCAN. HSE06's and rev-vdW-DF2's formation energies haven't been checked against measurements.", "r²SCAN": {"program": "VASP, shifted towards our DFT code", "charge": 2, "energy_eV": 1.35}, "HSE06": {"program": "our DFT code", "charge": 2, "energy_eV": 1.33, "by_charge_with_fermi_level_at_valence_band_top_eV": {"+2": -0.82, "0": 2.17}}, "rev-vdW-DF2": {"program": "VASP, shifted towards our DFT code", "charge": 2, "energy_eV": 1.29}, "agreement": {"on_the_sign": "they agree", "spread_eV": 0.06, "spread_as_percent_of_the_mean_size": 5}}, "explaining_quantities": {"about": "These are for the first supercell, and the charges that came out stable, except those whose energy is only an estimate. Each functional relaxes from the last one's structure, and stops once it's predicted to gain under 8 meV more (16 in r²SCAN, after its first step), so distances may be a few hundredths of an Å off its own minimum, or still the last one's. One k-point can split bonds that should be equal, by as much as 6% for a soft centre in a narrow gap, and so a splitting of that size doesn't show a real distortion. A guest's move off its site may be false too. Orbitals are Kohn–Sham ones at the supercell's one k-point, which misses the band edges, and count from that functional's own valence-band top with no correction for the cell's charge, so they aren't transition levels. The nearest atoms needn't all be bonded.", "host_band_edges_on_r²SCAN's_structure_with_the_mean_potentials_aligned": {"r²SCAN": {"valence_band_top_eV": 0.0, "conduction_band_bottom_eV": 1.87}, "HSE06": {"valence_band_top_eV": -0.21, "conduction_band_bottom_eV": 1.94}}, "host_static_permittivity_in_r²SCAN_principal_values": [11.2, 11.2, 11.2], "r²SCAN": {"moments_and_shares": "within VASP's atomic spheres", "nearest_atoms_of_the_replaced_atom_Å": {"Al": [2.47, 2.47, 2.47], "In": [2.61]}, "by_charge": {"+2": {"no_atom_moved_in_this_functional": true, "nearest_atoms_Å": {"Al": [2.73, 2.73, 2.78], "In": [2.95]}, "guest_off_its_site_Å": 0.02, "largest_move_of_a_host_atom_Å": 0.34, "the_cell's_moment_μB": 0, "highest_filled_orbital": {"eV": -0.59, "percent_on_the_guest": 0}, "lowest_empty_orbital": {"eV": 1.9, "percent_on_the_guest": 8}}, "0": {"nearest_atoms_Å": {"Al": [2.47, 2.48, 3.31], "In": [2.98]}, "guest_off_its_site_Å": 0.98, "largest_move_of_a_host_atom_Å": 0.9, "the_cell's_moment_μB": 0, "highest_filled_orbital": {"percent_on_the_guest": 12}, "lowest_empty_orbital": {"eV": 2.14, "percent_on_the_guest": 3}}}}, "HSE06": {"moments_and_shares": "Hirshfeld's and Voronoi's, in our DFT code", "nearest_atoms_of_the_replaced_atom_Å": {"Al": [2.47, 2.47, 2.47], "In": [2.6]}, "by_charge": {"+2": {"nearest_atoms_Å": {"Al": [2.74, 2.74, 2.78], "In": [2.97]}, "guest_off_its_site_Å": 0.03, "largest_move_of_a_host_atom_Å": 0.35, "the_cell's_moment_μB": 0, "highest_filled_orbital": {"eV": -0.63, "percent_on_the_guest": 0}, "lowest_empty_orbital": {"eV": 2.21, "percent_on_the_guest": 6}}, "0": {"nearest_atoms_Å": {"Al": [2.47, 2.48, 3.32], "In": [2.98]}, "guest_off_its_site_Å": 0.98, "largest_move_of_a_host_atom_Å": 0.92, "the_cell's_moment_μB": 0, "highest_filled_orbital": {"eV": 0.2, "percent_on_the_guest": 8}, "lowest_empty_orbital": {"eV": 2.46, "percent_on_the_guest": 3}}}}, "DD-RSH-CAM": {"moments_and_shares": "Hirshfeld's and Voronoi's, in our DFT code", "nearest_atoms_of_the_replaced_atom_Å": {"Al": [2.47, 2.47, 2.47], "In": [2.61]}, "by_charge": {"+2": {"no_atom_moved_in_this_functional": true, "nearest_atoms_Å": {"Al": [2.73, 2.73, 2.78], "In": [2.95]}, "guest_off_its_site_Å": 0.02, "largest_move_of_a_host_atom_Å": 0.34, "the_cell's_moment_μB": 0, "highest_filled_orbital": {"eV": -0.63, "percent_on_the_guest": 0}, "lowest_empty_orbital": {"eV": 2.31, "percent_on_the_guest": 6}}, "0": {"nearest_atoms_Å": {"Al": [2.47, 2.48, 3.32], "In": [2.97]}, "guest_off_its_site_Å": 0.99, "largest_move_of_a_host_atom_Å": 0.91, "the_cell's_moment_μB": 0, "highest_filled_orbital": {"eV": 0.21, "percent_on_the_guest": 8}, "lowest_empty_orbital": {"eV": 2.58, "percent_on_the_guest": 2}}}}}, "structure": {"host": {"relaxed_in": "r²SCAN", "relaxed_by": "our DFT code", "cell": {"a": 5.781}, "sites": [["In", "1a", 0, 0, 0], ["Al", "3c", 0, 0.5, 0.5], ["As", "4e", 0.2605, 0.2605, 0.2605]], "starting_structure": "an ordered model of a disordered alloy, made by putting other elements into a structure from the Materials Project or the Crystallography Open Database and relaxing it with the learned potential PET-OMat"}, "defect_in_r²SCAN": {"supercell_vectors_Å": [[-5.781, -5.781, 5.781], [-5.781, 5.781, 5.781], [-5.781, 0.0, -11.561]], "the_16_nearest_atoms_from_the_guest_by_charge_Å": {"+2": [["Al", 1.55, 1.52, -1.65], ["Al", -1.66, 1.52, 1.55], ["Al", 1.57, -1.68, 1.56], ["In", -1.7, -1.72, -1.7], ["As", 0.05, 2.74, 2.77], ["As", 2.78, 2.74, 0.04], ["As", 2.79, 0.01, 2.78], ["As", -0.03, 2.77, -3.01], ["As", -3.02, 2.77, -0.03], ["As", 2.81, -0.05, -3.01], ["As", -3.02, -0.06, 2.81], ["As", -0.01, -3.04, 2.8], ["As", 2.81, -3.04, -0.03], ["As", -3.03, 0.03, -3.02], ["As", 0.06, -3.04, -3.02], ["As", -3.03, -3.04, 0.06]], "0": [["Al", 1.71, 0.84, -1.58], ["Al", -1.58, 0.83, 1.73], ["In", -0.76, -2.78, -0.76], ["Al", 1.27, -2.78, 1.28], ["As", 2.98, 1.96, 0.15], ["As", 0.15, 1.94, 3.01], ["As", -2.98, 1.99, 0.14], ["As", 0.12, 1.97, -2.99], ["As", -2.62, -1.1, -2.6], ["In", -1.36, 3.38, -1.37], ["As", 2.71, -1.05, 2.72], ["Al", 1.53, 3.4, 1.56], ["As", 2.8, -0.98, -2.79], ["As", -2.75, -0.99, 2.87], ["Al", -4.17, 0.41, -1.38], ["Al", -1.41, 0.39, -4.19]]}}}, "notes": {"on all the methods": ["Charges from +2 to −4 were calculated, in a supercell of 48 atoms whose images lie 10.0 Å apart. There, at one mean-value k-point, away from Γ, VASP relaxed 96 defect structures with PBEsol, and then, with r²SCAN, the best at each charge that the defect held. A relaxation stops, often at its first step in the second functional, once it is predicted to gain under 4 meV more in the first or 8 meV in the second (16 after its first step), and that gain is counted. One that runs out of steps may have up to 50 meV left. The size correction (after Kumagai and Oba) uses a static permittivity of 11.2. Of the structures in PBEsol, 44 began from random distortions, at charges of +2, +1, 0, −1 and −2, and five of these came to no usable end. Where PBEsol left other forms near the best there, the lowest few were relaxed in r²SCAN too. Last, 13 in PBEsol began from the best structure of a nearby charge. That stage found no clearly lower state that is counted.", "Only the nearest neighbours are listed, so longer bonds may be left out.", "Every value leaves out spin–orbit coupling, which in r²SCAN narrows the host's gap by 0.10 eV (5%).", "The host was relaxed with its symmetry kept. On a coarser k-mesh that both codes took, VASP's gap with the supercell's PAW files differs from our DFT code's in HSE06 by +0.001 eV (+0.0%), and in DD-RSH-CAM by +0.015 eV (+0.7%).", "DD-RSH-CAM's share of exact exchange comes from the electronic permittivity in r²SCAN, and wasn't made self-consistent. Fitted to the screening in the random-phase approximation on r²SCAN's bands, its inverse range is 1.19 Å⁻¹.", "The search can still miss a lower structure. In 91 settled defects of a random sample, twelve further random starting structures at each charge that they held lowered the least energy at some Fermi level by over 0.1 eV in 11, in r²SCAN's first supercell. The median of those falls was 0.4 eV (17% of the gap), and the largest 1.9 eV. Counting unstable charges too, 27 of 424 states fell by over 0.1 eV. This record's values include no such further random structures.", "To scale any error here, 0.1 eV is 4.6% of this crystal's gap in HSE06. The tests and other runs of ours that the methods' notes cite mostly used earlier builds of the programs."], "on r²SCAN": ["Aligned by the mean electrostatic potential, HSE06's valence-band top lies 0.21 eV below r²SCAN's, and its conduction-band bottom 0.07 eV above r²SCAN's, whose gap is 1.87 eV with the supercell's settings. Unless it is said below, a deep level stays put while those edges move, so its depth changes by that edge's shift.", "With r²SCAN, VASP also relaxed the states that are stable or nearly so in a larger supercell, of 96 atoms whose images lie 14.2 Å apart, and corrected them likewise. That changed their energies by −0.02 eV at +2, −0.03 eV at +1, −0.03 eV at +1 with the electron trapped, +0.06 eV at 0 and −0.04 eV at −1. The results include those changes, while the structures and the relaxation that follows a capture are the first cell's. Any other charge takes the change of the nearest one that was repeated without a trapped carrier. Counting from the valence-band top, the first cell alone gave (+2/0) at 1.45 eV.", "The level (+2/0) takes more than one electron at once (negative U), and there the charge +1 lies 0.15 eV higher with its electron self-trapped (and its self-interaction taken out). No negative state was found to be stable in the gap (though the crossing (0/−1) lies only 0.07 eV inside the conduction band).", "At a charge of +2, it has 3 Al at 2.73 to 2.78 Å and 1 In at 2.95 Å, where As had 3 Al at 2.47 Å and 1 In at 2.61 Å. At a charge of 0, it has 2 Al at 2.48 Å and 1 In at 2.98 Å, where As had 3 Al at 2.47 Å and 1 In at 2.61 Å (of which 1 Al is now 3.31 Å away), and lies 1.0 Å off the site, and one In atom has moved 0.9 Å off its site.", "At a charge of −2 it or the atoms near it can rearrange, but the best such structure that was found misses being stable by 0.34 eV where it comes nearest: it has 1 Al at 2.37 Å and 1 In at 2.92 Å, where As had 3 Al at 2.47 Å and 1 In at 2.61 Å (of which 2 Al are now 3.37 to 3.41 Å away), and lies 1.0 Å off the site, and one Al atom has moved 1.4 Å away from the defect's site.", "These energies put the crystal 11 meV per atom above its competing phases of other formulas, which is within the functional's error, so it is taken as level with them, which narrows the chemical potentials' range or fixes them.", "The following capture's numbers are only for information, and aren't settled, since one of its two states is never stable. At a charge of +1 the defect can capture a hole from the valence-band top, which frees 1.65 eV. The atoms then move, by 5.1 amu^½ Å in mass-weighted distance, and give 0.43 eV to phonons, so the emission peaks at 1.21 eV. Of that relaxation, 0.04 eV is the correction for the cell's size, mostly for the ions' polarisation beyond it. The motion and its forces are only those within the cell. By the forces that set off that motion, the phonons' mean energy is 20 meV, and so the Huang–Rhys factor is 22. That makes the band 0.22 eV wide at half its height in the cold, and 0.36 eV at 300 K. The two states' parabolas cross 0.85 eV up, which is the classical barrier to capture without light. Any error in HSE06's gap passes into these energies. This capture is at the level (+2/+1), 1.65 eV above the valence-band top and 0.50 eV below the conduction-band bottom. That isn't among the levels above, since the state at a charge of +1 misses being stable by 0.15 eV where it comes nearest. In that state the electron traps itself. 42% of its orbital is on one In, with 11% on one Br and 23% in all on three As nearby. The In's 3 bonds to As, of 2.57 Å, lengthen by between 0.04 and 0.07 Å, and its bond to Br, of 2.95 Å, lengthens by 0.12 Å. The In moves 0.23 Å relative to those neighbours.", "With the Fermi level at the valence-band top, the formation energy is 1.68 eV at a charge of +1 and 13.40 eV at −4. By these runs those charges are never stable, and in a larger cell the defect may not keep −4.", "Br₂ is taken as no richer than at 1000 K and 1 bar, and all else is at 0 K.", "At a charge of −3, where it isn't stable, the last carriers may be the band's own, which only so small a cell holds near the defect.", "The chemical potentials rest on energies at 0 K in r²SCAN, by our DFT code, of the elements, the host and any competing phases, each relaxed within its symmetry and searched for lower magnetic states in small cells. Those phases were picked from lists of known and predicted crystals by earlier calculations and learned potentials' estimates, so one may have been missed. Unmeasured cells that seem to be only the host with a little of the guest weren't counted.", "The potentials depend on a compound of which our lists have no measured structure. If it isn't really so stable, the defect would usually cost less."], "on HSE06": ["Our DFT code then relaxed the perfect cell and nine of the defect's structures in HSE06, on the same lattice. The perfect cell's atoms moved by up to 0.01 Å, which gained 0.00 eV, and the defect's structures were given the same moves beforehand. The valence-band top and the gap of 2.15 eV are HSE06's by our DFT code for the crystal's own cell, whose atoms were relaxed likewise, but on a k-mesh and with its symmetry kept. That hardly changed the gap.", "At each structure's end our DFT code searched for a lower electronic state, with the net spin free. The atoms were held in that search, so it can miss a state that is lower only once they have moved. For the states that count it found none more than 0.03 eV lower.", "With r²SCAN, VASP also relaxed the states that are stable or nearly so in a larger supercell, of 96 atoms whose images lie 14.2 Å apart, and corrected them likewise. That changed their energies by −0.02 eV at +2, −0.03 eV at +1, +0.06 eV at 0 and −0.04 eV at −1. HSE06 wasn't run in that cell, and its energies at those charges are given the same changes. Any other charge takes the change of the nearest one that was repeated without a trapped carrier. Where its own electron is spread and not trapped, that state takes the change of the one without it.", "As the Fermi level rises through the gap, the defect's charge goes from +2 to 0. (+2/0) lies 1.50 eV above the valence-band top and 0.66 eV below the conduction-band bottom. It takes more than one electron at once (negative U), and there the charge +1 lies 0.22 eV higher. No negative state was found to be stable in the gap (though the crossing (0/−1) lies only 0.10 eV inside the conduction band).", "Counting from the valence-band top, the study from r²SCAN's energies, in the same gap, has (+2/0) at 1.49 eV.", "At a charge of +2, it has 3 Al at 2.74 to 2.78 Å and 1 In at 2.97 Å, where As had 3 Al at 2.47 Å and 1 In at 2.60 Å. At a charge of 0, it has 2 Al at 2.48 Å and 1 In at 2.98 Å, where As had 3 Al at 2.47 Å and 1 In at 2.60 Å (of which 1 Al is now 3.32 Å away), and lies 1.0 Å off the site, and one In atom has moved 0.9 Å off its site.", "At a charge of −2 it can rearrange, but the best such structure that was found misses being stable by 0.34 eV where it comes nearest: it has 1 Al at 2.37 Å and 1 In at 2.93 Å, where As had 3 Al at 2.47 Å and 1 In at 2.60 Å (of which 2 Al are now 3.36 to 3.41 Å away), and lies 1.0 Å off the site, and one Al atom has moved 1.4 Å away from the defect's site.", "The defect's own relaxation in HSE06 gained 0.01 eV at +2, 0.01 eV at +1, 0.02 eV at 0, 0.01 eV at −1, 0.02 eV at −2, 0.02 eV at −3 and 0.01 eV at −4.", "The following capture's numbers are only for information, and aren't settled, since one of its two states isn't counted as stable. At a charge of 0 the defect can capture a hole from the valence-band top, which frees 1.28 eV. Of that relaxation, 0.03 eV is the correction for the cell's size, mostly for the ions' polarisation beyond it. The motion and its forces are only those within the cell. By the forces that set off that motion, the phonons' mean energy is 17 meV, and so the Huang–Rhys factor is 61. That makes the band 0.31 eV wide at half its height in the cold, and 0.56 eV at 300 K. The two states' parabolas cross 0.01 eV up, which is the classical barrier to capture without light. Any error in HSE06's gap passes into these energies. This capture is at the level (+1/0), 1.28 eV above the valence-band top and 0.88 eV below the conduction-band bottom. That isn't among the levels above, since the state at a charge of +1 misses being stable by 0.22 eV where it comes nearest. In that state, with one unpaired electron and 36% of the atoms' spin on three Al, one In and one Br, it has 3 Al at 2.73 to 2.78 Å and 1 In at 3.00 Å, where As had 3 Al at 2.47 Å and 1 In at 2.60 Å."], "on DD-RSH-CAM": ["Our DFT code then relaxed the perfect cell and nine of the defect's structures in DD-RSH-CAM, on the same lattice. The perfect cell's atoms hardly moved. The valence-band top and the gap of 2.26 eV are DD-RSH-CAM's by our DFT code for the crystal's own cell, whose atoms were relaxed likewise, but on a k-mesh and with its symmetry kept. That hardly changed the gap. DD-RSH-CAM's share of exact exchange falls from 100% at short range to 11% at long range, which is the inverse of the crystal's electronic permittivity, and is half way between at 0.4 Å.", "At each structure's end our DFT code searched for a lower electronic state, with the net spin free. The atoms were held in that search, so it can miss a state that is lower only once they have moved. For the states that count it found none more than 0.03 eV lower.", "With r²SCAN, VASP also relaxed the states that are stable or nearly so in a larger supercell, of 96 atoms whose images lie 14.2 Å apart, and corrected them likewise. That changed their energies by −0.02 eV at +2, −0.03 eV at +1, +0.06 eV at 0 and −0.04 eV at −1. DD-RSH-CAM wasn't run in that cell, and its energies at those charges are given the same changes. Any other charge takes the change of the nearest one that was repeated without a trapped carrier. Where its own electron is spread and not trapped, that state takes the change of the one without it.", "As the Fermi level rises through the gap, the defect's charge goes from +2 to 0. (+2/0) lies 1.54 eV above the valence-band top and 0.72 eV below the conduction-band bottom. It takes more than one electron at once (negative U), and there the charge +1 lies 0.19 eV higher. No negative state was found to be stable in the gap (though the crossing (0/−1) lies only 0.04 eV inside the conduction band).", "Counting from the valence-band top, the study from r²SCAN's energies, in HSE06's gap of 2.2 eV, has (+2/0) at 1.49 eV. That puts (+2/0) 0.66 eV below HSE06's conduction-band bottom.", "At a charge of +2, it has 3 Al at 2.73 to 2.78 Å and 1 In at 2.95 Å, where As had 3 Al at 2.47 Å and 1 In at 2.61 Å. At a charge of 0, it has 2 Al at 2.47 Å and 1 In at 2.97 Å, where As had 3 Al at 2.47 Å and 1 In at 2.61 Å (of which 1 Al is now 3.32 Å away), and lies 1.0 Å off the site, and one In atom has moved 0.9 Å off its site.", "At a charge of −2 it can rearrange, but the best such structure that was found misses being stable by 0.22 eV where it comes nearest: it has 1 Al at 2.36 Å and 1 In at 2.91 Å, where As had 3 Al at 2.47 Å and 1 In at 2.61 Å (of which 2 Al are now 3.37 to 3.40 Å away), and lies 1.0 Å off the site, and one Al atom has moved 1.4 Å away from the defect's site.", "The defect's own relaxation in DD-RSH-CAM gained 0.00 eV at +2, 0.00 eV at +1, 0.01 eV at 0, 0.01 eV at −1, 0.01 eV at −2, 0.02 eV at −3 and 0.01 eV at −4.", "The following capture's numbers are only for information, and aren't settled, since one of its two states isn't counted as stable. At a charge of 0 the defect can capture a hole from the valence-band top, which frees 1.34 eV. The atoms then move, by 16.8 amu^½ Å in mass-weighted distance, and give 1.02 eV to phonons, so the emission peaks at 0.32 eV. Of that relaxation, 0.03 eV is the correction for the cell's size, mostly for the ions' polarisation beyond it. The motion and its forces are only those within the cell. By the forces that set off that motion, the phonons' mean energy is 17 meV, and so the Huang–Rhys factor is 60. That makes the band 0.31 eV wide at half its height in the cold, and 0.55 eV at 300 K. The two states' parabolas cross 0.03 eV up, which is the classical barrier to capture without light. Any error in DD-RSH-CAM's gap passes into these energies. This capture is at the level (+1/0), 1.34 eV above the valence-band top and 0.91 eV below the conduction-band bottom. That isn't among the levels above, since the state at a charge of +1 misses being stable by 0.19 eV where it comes nearest. In that state, with one unpaired electron and 35% of the atoms' spin on three Al, one In and one Br, it has 3 Al at 2.73 to 2.77 Å and 1 In at 2.98 Å, where As had 3 Al at 2.47 Å and 1 In at 2.61 Å."]}, "run_times": ["HSE06 single point, with a search for lower states, in our DFT code, 2 runs (48 atoms): 124 to 235 s each on 8 vCPUs (AMD EPYC, Intel Xeon).", "HSE06 relaxation, with a search for lower states, in our DFT code, 10 runs (48 atoms): 80 to 599 s each on 8 vCPUs (AMD EPYC, Intel Xeon).", "HSE06 band edges of the host in our DFT code, 2 runs (8 atoms): 7 to 12 s each on 16 vCPUs (AMD EPYC).", "HSE06 relaxation of the host's own cell in our DFT code (8 atoms): 13 s on 8 vCPUs (AMD EPYC).", "DD-RSH-CAM single point, with a search for lower states, in our DFT code, 2 runs (48 atoms): 121 to 202 s each on 8 vCPUs (AMD EPYC, Intel Xeon).", "DD-RSH-CAM relaxation, with a search for lower states, in our DFT code, 10 runs (48 atoms): 56 to 1,398 s each on 8 vCPUs (AMD EPYC, Intel Xeon).", "DD-RSH-CAM band edges of the host in our DFT code, 2 runs (8 atoms): 8 to 15 s each on 16 vCPUs (AMD EPYC).", "DD-RSH-CAM relaxation of the host's own cell in our DFT code (8 atoms): 19 s on 8 vCPUs (AMD EPYC).", "HSE06 single point of a reference in our DFT code, 2 runs (2 to 4 atoms): 9 to 28 s each on 8 vCPUs (AMD EPYC).", "r²SCAN single point, with a search for lower states, in our DFT code, 3 runs (48 atoms): 36 to 92 s each on 8 vCPUs (AMD EPYC, Intel Xeon).", "r²SCAN single point of a reference in our DFT code, 2 runs (2 to 4 atoms): 5 s each on 8 vCPUs (AMD EPYC, Intel Xeon)."]}